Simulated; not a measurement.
{"formula": "Cs2GdYS4", "space_group": "P-3m1", "property": "Mössbauer parameters", "of": {"nucleus": "155Gd"}, "method": {"name": "r²SCAN+rVV10", "program": "dft", "known_error": "In our tests its isomer shifts missed 17 measured ones by 0.02 mm/s on average, of a range of 0.7."}, "notes": ["The parameters are for atoms at rest. Velocities are for the γ ray of 86.5 keV. The coupling is eQVzz, for the ground level's tabulated quadrupole moment Q of +1270 mb (Stone, IAEA, INDC(NDS)-0833, 2021).", "The isomer shift is against a source in SmPd₃, from the density at the nucleus by a straight line that is fitted to the measured shifts of 17 sites. Thirteen of those sites are in closely related silicides, and none is in an oxide. In our tests on three metals, Vzz was 0.4 to 1.6 times the measured one.", "Spin–orbit coupling is left out, which can move the gradients at and beside Gd. In our tests it moved some heavy elements' by next to nothing, and Bi's in Bi₂Se₃ by over half.", "The gradients are those of the magnetic state, whose order, uneven filling of the orbitals or slight distortion can give a site a gradient or an asymmetry that the structure's symmetry forbids.", "The remaining notes are on the crystal's structure and ground state.", "The gap in r²SCAN+rVV10 is typically 20 to 30% too narrow, by our tests.", "r²SCAN+rVV10 can choose the wrong magnetic order, or give one to a crystal that really has none."], "values": {"sites": {"Gd": {"isomer_shift_mm_per_s": 0.51, "quadrupole_coupling_mm_per_s": 2.16, "Vzz_1e21_V_per_m2": 4.91, "asymmetry": 0.01, "Vzz_axis": "along c"}}}, "structure": {"cell": {"a": 4.082, "c": 16.02}, "sites": [["Cs", "2d", "1/3", "2/3", 0.2508], ["Gd", "1a", 0, 0, 0], ["Y", "1b", 0, 0, 0.5], ["S", "2d", "1/3", "2/3", 0.5912], ["S", "2d", "1/3", "2/3", 0.907]], "relaxed_in": "r²SCAN+rVV10", "starting_structure": "a calculated one from the Open Quantum Materials Database"}, "ground_state": {"method": "r²SCAN+rVV10", "program": "dft", "energy_above_hull_meV_per_atom": 0, "magnetic_order": "antiferromagnetic"}, "notes_on_the_results": {"notes": ["No hyperfine field is given, since in our tests at Eu and Gd its contact part was 3 to 8 times the whole measured field."]}, "run_times": {"this_property": ["r²SCAN+rVV10 single point with electric field gradients (16 atoms, 150 k-points, spin-polarised): 31 s on 16 vCPUs (Intel Xeon)."]}}